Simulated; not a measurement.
{"formula": "NaMnBi", "space_group": "P4/nmm", "property": "altermagnetism and spin splitting", "method": {"name": "r²SCAN+rVV10", "program": "dft", "known_error": "Its classing of a given order agreed with a second analysis for all 137 antiferromagnets in our tests, so it is as sure as the calculated order and structure."}, "notes": ["In the calculated order, spins are opposed in all of the Mn–Mn pairs at 3.18 Å and in none at 4.50 Å. The real crystal's pattern can be another.", "The values leave out spin–orbit coupling.", "The remaining notes are on the crystal's structure and ground state.", "The ground state's two gaps alone don't show whether spin–orbit coupling has inverted the bands.", "Without spin–orbit coupling, the gap in r²SCAN+rVV10 of a compound of Pb, Bi or Po can be far wider than the real one, as it is in PbTe and Bi₂Te₃.", "With spin–orbit coupling a gap in r²SCAN+rVV10 is usually too narrow, unless the bands are inverted, so it needn't be nearer the real one than the gap without.", "r²SCAN+rVV10 can choose the wrong magnetic order, or give one to a crystal that really has none."], "structure": {"origin_choice": 2, "cell": {"a": 4.504, "c": 7.603}, "sites": [["Na", "2c", 0.25, 0.25, 0.3432], ["Mn", "2a", 0.75, 0.25, 0], ["Bi", "2c", 0.25, 0.25, 0.7712]], "relaxed_in": "r²SCAN+rVV10", "starting_structure": "a calculated one from the Materials Project"}, "values": {"is_altermagnet": false, "largest_spin_moment_within_a_sphere_μB": 4.25}, "measured": ["Measured: ordered moment 4.5 μB (for Mn, give or take 0.1, at 16 K, by neutron diffraction).", "Measured: ordered moment 4.58 μB (PbFCl type, for Mn, extrapolated to 0 K).", "Measured: ordered moment 4.5 μB (powder, for Mn, 16 K, neutron diffraction)."], "ground_state": {"method": "r²SCAN+rVV10", "program": "dft", "energy_above_hull_meV_per_atom": 0, "magnetic_order": "antiferromagnetic"}, "notes_on_the_results": {"notes": ["It isn't an altermagnet, since an inversion takes one spin's atoms to the other's, which makes the two spins' bands the same at every k-point. None of the orders that were searched is one."]}}